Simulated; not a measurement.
{"formula": "TiPd5Zn4", "space_group": "P4/mmm", "property": "orbital make-up of the electronic states", "method": {"name": "r²SCAN, with Löwdin's projections of the states", "program": "our DFT code", "known_error": "In our tests on 61 crystals, our DFT code and VASP agreed within 0.05 eV on a centre and 1 point on a share nine times in ten, but another choice of orbitals often changes a share by 10 to 60% of itself, and typically moves a centre by 0.1 eV, or by 0.3 for an early metal's d and 0.7 for a metal's p."}, "notes": ["Our DFT code projects the states on free atoms' orbitals, made orthogonal by Löwdin's method, and our own script averages over energy, so counts and shares are approximate.", "A shell's centre is the mean energy of the middle 80% of its filled states, over all its element's atoms, and its marks are the means around their 10% and 90% points. Its count includes its share of the bonds, so a formally empty shell has one too.", "In our tests against measurement (in arXiv:1505.05245 and arXiv:2007.11150), r²SCAN put the d states of Zn and Cd 1.6 to 3.2 eV too high.", "Energies are from the Fermi level, and states are counted down to −12 eV, or −17 for Ti 3d and Zn 3d. A shell may have gaps between its marks, so its centre is a mean and needn't be a level. Weight in a distant band can pull a mark far out, and the centre too.", "Densities of states are of both spins, and are converged to about 5%, except beside narrow peaks and in dips. Those at the Fermi level are averaged over about 0.1 eV, so beside a steep edge they take in its tail.", "The remaining notes are on the crystal's structure and ground state.", "r²SCAN can give a metal moments that are too large, or that the real one lacks, and can choose the wrong order."], "caution": "Some of these results are doubtful; see the notes after them.", "values": {"filled_shells": {"Ti 3d": {"electrons_per_atom": 2.8, "centre_eV": -1.87, "lower_mark_eV": -4.5, "upper_mark_eV": -0.2}, "Pd 4d": {"electrons_per_atom": 9.5, "centre_eV": -3.46, "lower_mark_eV": -5.4, "upper_mark_eV": -2.1}, "Zn 3d": {"electrons_per_atom": 10.0, "centre_eV": -7.51, "lower_mark_eV": -7.9, "upper_mark_eV": -6.7}}, "states_at_the_fermi_level_per_eV_per_atom": 0.37, "mean_states_per_eV_per_atom_in_ranges_from_the_fermi_level": {"−1.5 to 0 eV": 0.35, "−0.3 to 0 eV": 0.35, "0 to 0.3 eV": 0.36, "0 to 1.5 eV": 0.46}, "shares_at_the_fermi_level_percent": {"Ti 3d": 36, "Pd 4d": 22, "Zn 3d": 1, "the rest": 42}, "states_at_the_fermi_level_per_eV_per_atom_of_its_element": {"Ti 3d": 1.32, "Pd 4d": 0.16, "Zn 3d": 0.007}}, "structure": {"cell": {"a": 2.88, "c": 17.155}, "sites": [["Ti", "1a", 0, 0, 0], ["Pd", "1d", 0.5, 0.5, 0.5], ["Pd", "2h", 0.5, 0.5, 0.1086], ["Pd", "2h", 0.5, 0.5, 0.3046], ["Zn", "2g", 0, 0, 0.2072], ["Zn", "2g", 0, 0, 0.4024]], "relaxed_in": "r²SCAN", "starting_structure": "a calculated one from the Alexandria database"}, "ground_state": {"method": "r²SCAN", "program": "our DFT code", "energy_above_hull_meV_per_atom": 17, "magnetic_order": "antiferromagnetic", "kind_of_order_is_decided_in_this_method": false}, "notes_on_the_results": {"notes": ["Within 1.5 eV of the Fermi level the density of states, per eV and atom and averaged over about 0.1 eV, is highest (0.56) at +0.70 eV. Within 1.5 eV of the Fermi level it is lowest (0.31) at −0.80 eV.", "The rest of the states lies in shells that aren't named, such as most elements' outer s, or in no orbital, as between the atoms. At the Fermi level it is so large that the named shells are a poor description. Most metals' empty p shells aren't projected on, so their neighbours' counts and shares take in part of that weight.", "The remaining notes are on the crystal's structure and ground state.", "The magnetic order is undecided, since the lowest states are too close to rank with confidence."]}, "run_times": {"this_property": ["Our DFT code, r²SCAN single point with density of states (20 atoms, 432 k-points, 1,587-point k-mesh for the density of states, spin-polarised): 82 s on 16 vCPUs (AMD EPYC)."]}}